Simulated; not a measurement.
{"formula": "Ti8MoBi2", "space_group": "C2/m", "property": "orbital make-up of the electronic states", "method": {"name": "r²SCAN, with Löwdin's projections of the states", "program": "our DFT code", "known_error": "In our tests on 61 crystals, our DFT code and VASP agreed within 0.05 eV on a centre and 1 point on a share nine times in ten, but another choice of orbitals often changes a share by 10 to 60% of itself, and typically moves a centre by 0.1 eV, or by 0.3 for an early metal's d and 0.7 for a metal's p."}, "notes": ["Our DFT code projects the states on free atoms' orbitals, made orthogonal by Löwdin's method, and our own script averages over energy, so counts and shares are approximate.", "A shell's centre is the mean energy of the middle 80% of its filled states, over all its element's atoms, and its marks are the means around their 10% and 90% points. Its count includes its share of the bonds, so a formally empty shell has one too.", "Energies are from the Fermi level, and states are counted down to −17 eV. A shell may have gaps between its marks, so its centre is a mean and needn't be a level. Weight in a distant band can pull a mark far out, and the centre too.", "Densities of states are of both spins, and are converged to about 5%, except beside narrow peaks and in dips. Those at the Fermi level are averaged over about 0.1 eV, so beside a steep edge they take in its tail.", "The rest of the states lies in shells that aren't named, such as most elements' outer s, or in no orbital, as between the atoms. Most metals' empty p shells aren't projected on, so their neighbours' counts and shares take in part of that weight.", "These states are calculated without spin–orbit coupling, which would split Bi 6p.", "The remaining notes are on the crystal's structure and ground state.", "r²SCAN can give a metal moments that are too large, or that the real one lacks, and can choose the wrong order."], "structure": {"cell": {"a": 14.575, "b": 4.77, "c": 6.293, "beta": 110.36}, "sites": [["Ti", "4i", 0.0988, 0, 0.4127], ["Ti", "4i", 0.1442, 0, 0.893], ["Ti", "4i", 0.3344, 0, 0.8327], ["Ti", "4i", 0.4954, 0, 0.2462], ["Mo", "2a", 0, 0, 0], ["Bi", "4i", 0.3086, 0, 0.3295]], "relaxed_in": "r²SCAN", "starting_structure": "a calculated one from the Alexandria database"}, "values": {"filled_shells": {"Ti 3d": {"electrons_per_atom": 3.0, "centre_eV": -1.39, "lower_mark_eV": -3.4, "upper_mark_eV": -0.3}, "Mo 4d": {"electrons_per_atom": 5.5, "centre_eV": -2.14, "lower_mark_eV": -3.0, "upper_mark_eV": -1.0}, "Bi 6s": {"electrons_per_atom": 1.6, "centre_eV": -12.02, "lower_mark_eV": -12.5, "upper_mark_eV": -9.5}, "Bi 6p": {"electrons_per_atom": 3.8, "centre_eV": -3.87, "lower_mark_eV": -5.4, "upper_mark_eV": -1.9}}, "states_at_the_fermi_level_per_eV_per_atom": 0.6, "mean_states_per_eV_per_atom_in_ranges_from_the_fermi_level": {"−1.5 to 0 eV": 1.09, "−0.3 to 0 eV": 0.76, "0 to 0.3 eV": 0.75, "0 to 1.5 eV": 1.05}, "shares_at_the_fermi_level_percent": {"Ti 3d": 84, "Mo 4d": 4, "Bi 6p": 3, "the rest": 9}, "states_at_the_fermi_level_per_eV_per_atom_of_its_element": {"Ti 3d": 0.69, "Mo 4d": 0.26, "Bi 6s": 0.011, "Bi 6p": 0.083}}, "ground_state": {"method": "r²SCAN", "program": "our DFT code", "energy_above_hull_meV_per_atom": 81, "magnetic_order": "antiferromagnetic"}, "notes_on_the_results": {"notes": ["Within 1.5 eV of the Fermi level the density of states, per eV and atom and averaged over about 0.1 eV, is highest (1.47) at −0.95 eV. It stays above half of that from −1.48 to −0.18 eV. Within 1.5 eV of the Fermi level it is lowest (0.58) at −0.05 eV."]}, "run_times": {"this_property": ["Our DFT code, r²SCAN single point with density of states (22 atoms, 8×8×8 k-mesh, 15×15×15 k-mesh for the density of states, spin-polarised): 9.2 min on 16 vCPUs (AMD EPYC)."]}}